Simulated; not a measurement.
{"formula": "Sc6FeAs2", "space_group": "P-62m", "property": "magnetic moments under pressure", "method": {"name": "r²SCAN, from cells of slightly less and more volume with the shape and atoms relaxed, at 0 K", "program": "dft", "known_error": "In our tests of r²SCAN on three strongly magnetic metals, the net moment's fall with pressure was within 12% of the measured one in two of them, but three times too small in YFe₂, and in 29 crystals whose d ln m/d ln V was 1 or more, another meta-GGA found no magnetic order in half, and typically differed by a factor of two in the rest."}, "notes": ["The remaining notes are on the crystal's structure and ground state.", "r²SCAN puts the magnetic metals Cr, Fe and Co too low in energy beside many of their compounds, so one that has been made can seem unstable, most of all where that element is among its competing phases.", "r²SCAN can give a metal moments that are too large, or that the real one lacks, and can choose the wrong order."], "caution": "Some of these results are doubtful; see the notes after them.", "structure": {"cell": {"a": 7.317, "c": 3.876}, "sites": [["Sc", "3f", 0.4022, 0, 0], ["Sc", "3g", 0.7546, 0, 0.5], ["Fe", "1a", 0, 0, 0], ["As", "2d", "1/3", "2/3", 0.5]], "relaxed_in": "r²SCAN", "starting_structure": "a calculated one, made by putting other elements into a structure from the Materials Project or the Crystallography Open Database and relaxing it with the learned potential PET-OMat"}, "values": {"log_moment_slope_with_log_volume": 1.87, "hydrostatic_bulk_modulus_GPa": 81.0}, "ground_state": {"method": "r²SCAN", "program": "dft", "energy_above_hull_meV_per_atom": 23, "magnetic_order": "ferromagnetic"}, "notes_on_the_results": {"notes": ["With 2% less and more volume (steps of 0.02 in ln V), and the shape and atoms relaxed, in the same magnetic order, the pressure changes by +1.68 and −1.56 GPa, which is a bulk modulus of 81.0 GPa. Each 1% of volume changes a by 0.27% and c by 0.46%.", "The integral of the spin density's size, which is 0.47 μB per atom, changes by −3.80% when squeezed and by +3.69% when stretched, so d ln m/d ln V is 1.87. The net moment changes by −0.003 and −0.003 μB per formula unit.", "Its elastic constants didn't settle whether the structure is mechanically stable, and these results are for it with its symmetry kept."]}, "run_times": {"this_property": ["r²SCAN relaxation in a fixed cell, 7 runs (9 atoms, 637 k-points, spin-polarised): from 21 s (1 step) to 45 s (3 steps) on 16 vCPUs (AMD EPYC), summing to 3.9 min."]}}